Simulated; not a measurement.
{"formula": "Ac3ScP2N6", "space_group": "P-3m1", "property": "effective masses", "method": {"name": "r²SCAN without spin–orbit coupling or phonons, as the bare bands' conductivity masses, averaged over each edge's carriers at 300 K", "program": "The DFT code and BoltzTraP2 26.3.1", "known_error": "In our tests against HSE06 with spin–orbit coupling, r²SCAN's mean masses were 8% off for the electrons of 12 semiconductors and 13% off for the holes of nine, which were mostly too light."}, "notes": ["A carrier's mass is the harmonic mean over directions.", "The distance to the next band is the least at one k-point, among the states within 0.1 eV of the edge.", "Coordinates of k are in the reciprocal axes of the conventional cell.", "The remaining notes are on the crystal's structure and ground state.", "The gap in r²SCAN is typically 20 to 30% too narrow, by our tests."], "structure": {"cell": {"a": 5.697, "c": 6.718}, "sites": [["Sc", "1a", 0, 0, 0], ["Ac", "1b", 0, 0, 0.5], ["Ac", "2d", "1/3", "2/3", 0.1568], ["P", "2d", "1/3", "2/3", 0.699], ["N", "6i", 0.1776, 0.8224, 0.8015]], "relaxed_in": "r²SCAN", "starting_structure": "a calculated one from the Alexandria database"}, "values": {"electron_mass_mₑ": 0.69, "electron_masses_by_direction_mₑ": {"in the ab plane": 0.68, "along c": 0.7}, "electron_density_of_states_mass_mₑ": 1.0, "effective_density_of_conduction_states_at_300_K_per_cm3": 2.6e+19, "conduction_bottom_at": "K", "distance_to_the_next_conduction_band_eV": 1.06, "hole_mass_mₑ": 1.7, "hole_masses_by_direction_mₑ": {"in the ab plane": 1.7, "along c": 1.6}, "hole_density_of_states_mass_mₑ": 2.2, "effective_density_of_valence_states_at_300_K_per_cm3": 8.3e+19, "valence_top_at": "near k = (0, 0, 0.41)", "distance_to_the_next_valence_band_eV": 0.49}, "ground_state": {"method": "r²SCAN", "program": "dft", "energy_above_hull_meV_per_atom": 0, "magnetic_order": "none"}, "run_times": {"this_property": ["r²SCAN single point with band energies, 2 runs (12 atoms, 4×4×4 k-mesh): 10 s (bands at 5 k-points) and 18 s (bands at 38 k-points) on 4 vCPUs (Intel Xeon).", "r²SCAN single point with band energies, 4 runs (12 atoms, 4×4×4 k-mesh): from 21 s (bands at 241 k-points) to 26 s (bands at 220 k-points) on 16 vCPUs (Intel Xeon), summing to 93 s.", "BoltzTraP2, band interpolation and Boltzmann transport (12 atoms, 4 bands, 468 irreducible k-points): 21 s on 4 vCPUs (AMD EPYC).", "Together these used 28 vCPU-minutes."]}}